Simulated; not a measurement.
{"formula": "Zr5Se8", "space_group": "Cm", "property": "Bader charges", "method": {"name": "r²SCAN+rVV10, with Bader's analysis of the density", "program": "our DFT code", "known_error": "In our tests on over 100 crystals, our DFT code's and VASP's mean charges of an element differed by 0.01 e in the median, and by about 0.3 e at most, in perchlorates, where our DFT code's match a calculation with all the electrons."}, "notes": ["Sites are numbered by element in the order of the structure's list, and are given only where an element's atoms differ by 0.05 e or more.", "A Bader charge is not an oxidation state: in a salt it's usually smaller, and in an alloy it also counts how the atoms share the space.", "Our own script averages the atoms' charges, and gives any maximum of the density on a bond between two like atoms of a non-metal or metalloid to those atoms.", "Electrons between the atoms, as in an electride, count as an atom's unless the density has a maximum there."], "structure": {"cell": {"a": 25.493, "b": 3.732, "c": 6.46, "beta": 94.16}, "sites": [["Zr", "2a", 0, 0, 0], ["Zr", "2a", 0.1227, 0, 0.3792], ["Zr", "2a", 0.2575, 0, 0.7576], ["Zr", "2a", 0.5058, 0, 0.4963], ["Zr", "2a", 0.7567, 0, 0.2555], ["Se", "2a", 0.0707, 0, 0.7045], ["Se", "2a", 0.1909, 0, 0.0654], ["Se", "2a", 0.3185, 0, 0.4405], ["Se", "2a", 0.4383, 0, 0.1493], ["Se", "2a", 0.5709, 0, 0.1602], ["Se", "2a", 0.6898, 0, 0.575], ["Se", "2a", 0.8194, 0, 0.9407], ["Se", "2a", 0.9405, 0, 0.6397]], "relaxed_in": "r²SCAN+rVV10", "starting_structure": "a calculated one from the Alexandria database"}, "values": {"mean_charges_e": {"Zr": 1.81, "Se": -1.13}, "charges_of_unlike_sites_e": {"Zr1": 1.76, "Zr2": 1.78, "Zr3": 1.86, "Zr4": 1.73, "Zr5": 1.9, "Se1": -1.19, "Se2": -1.18, "Se3": -1.01, "Se4": -1.0, "Se5": -1.35, "Se6": -1.3, "Se7": -1.01, "Se8": -0.99}, "mean_basin_volumes_Å3": {"Zr": 14.3, "Se": 29.4}}, "ground_state": {"method": "r²SCAN+rVV10", "program": "our DFT code", "energy_above_hull_meV_per_atom": 78, "magnetic_order": "none"}, "run_times": {"this_property": ["Our DFT code, r²SCAN+rVV10 single point with Bader charges (13 atoms, 320 k-points): 37 s on 16 vCPUs (AMD EPYC)."]}}